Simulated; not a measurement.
{"series": "Films of Pd2ScAl (Heusler) with diffuse faces", "what_changes": "the face and the current's direction", "about": "These values are gathered from the members' own records, and the series may have further members that aren't given here. A pair of members is compared in the methods that have both. The methods disagree on it if two put it in opposite orders, each by more than any stated margin, and it's otherwise too close to tell if one is within that margin. Signs are counted likewise. A percentage is null where the mean size is within the margin. Agreement between methods doesn't show that they're right.", "quantities": [{"quantity": "the resistivity at 10 nm and 295 K, in µΩ cm", "methods_and_checks": ["Plane-wave PAW DFT, on perfect crystals, each at its functional's own 0 K lattice. Each film or square line is a flawless single crystal at 295 K, with the bulk's bands, and with walls that are assumed to scatter every electron diffusely. Grain boundaries, liners, surface states and confinement are left out, so the narrowest widths only show that model's limit. It's solved in the relaxation-time approximation, in which each state takes the transport time of the nearest patch of the Fermi surface in the bulk's full Boltzmann solution for scattering by phonons. A mean is over 192 evenly spread orientations, as for long grains in series. This model passed its lab check on elemental metals' films. With diffuse faces the main method differed from 16 measured rises in resistivity of thin single-crystal films, of 6 elemental metals and nearly all from one laboratory, by 39% on average (12 too low), where our limit for passing is 50%, and gave about half of the one magnet's. It differed from 12 less certain values by a factor of 1.5 on average. An earlier study of this model missed a stricter limit on more films. Lines are unchecked. No compound has a firm check. The indices count a conventional cell whose a, b and c are 6.34, 6.34 and 6.34 Å. In PBEsol the program warned that its phonons hadn't converged with their meshes. Its lattice has imaginary harmonic phonons at 295 K in PBEsol, of up to 1.9i meV. Whether the real crystal keeps this structure wasn't calculated."], "members": [{"member": "(001), with the current along [110]", "r²SCAN": 24.0, "RPBE": 24.6, "r²SCAN with spin–orbit coupling": 24.6}, {"member": "(001), with the current at right angles to [110]", "r²SCAN": 24.0, "RPBE": 24.6, "r²SCAN with spin–orbit coupling": 24.6}, {"member": "(110), with the current along [1-10]", "r²SCAN": 29.0, "RPBE": 29.3, "r²SCAN with spin–orbit coupling": 29.9}, {"member": "(110), with the current at right angles to [1-10]", "r²SCAN": 23.8, "RPBE": 24.3, "r²SCAN with spin–orbit coupling": 24.5}, {"member": "(111), with the current along [10-1]", "r²SCAN": 27.8, "RPBE": 28.1, "r²SCAN with spin–orbit coupling": 28.6}, {"member": "(111), with the current at right angles to [10-1]", "r²SCAN": 27.8, "RPBE": 28.1, "r²SCAN with spin–orbit coupling": 28.6}], "agreement": {"margin": 0.3, "all methods": {"on_each_member's_sign": {"agree": 6, "disagree": 0}, "on_each_pair's_order": {"agree": 11, "disagree": 0, "too_close_to_tell": 4}}, "RPBE against r²SCAN": {"on_each_member's_sign": {"agree": 6, "disagree": 0}, "on_each_pair's_order": {"agree": 11, "disagree": 0, "too_close_to_tell": 4}, "mean_difference": 0.433, "mean_absolute_difference_as_percent_of_the_mean_size": 1.7, "mean_absolute_difference_in_changes_between_members_as_percent_of_their_mean_size": 6.3}, "r²SCAN with spin–orbit coupling against r²SCAN": {"on_each_member's_sign": {"agree": 6, "disagree": 0}, "on_each_pair's_order": {"agree": 11, "disagree": 0, "too_close_to_tell": 4}, "mean_difference": 0.733, "mean_absolute_difference_as_percent_of_the_mean_size": 2.8, "mean_absolute_difference_in_changes_between_members_as_percent_of_their_mean_size": 5.3}}}]}